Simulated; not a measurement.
{"formula": "V7Ni6", "space_group": "R-3m", "property": "altermagnetism and spin splitting", "method": {"name": "r²SCAN", "program": "dft", "known_error": "Its classing of a given order agreed with a second analysis for all 137 antiferromagnets in our tests, so it is as sure as the calculated order and structure."}, "notes": ["In the calculated order, spins are opposed in all of the V2–V2 pairs at 2.70 Å and in all of the V3–V3 pairs at 2.81 Å. An element's sites are numbered as they come in the structure. The real crystal's pattern can be another.", "The remaining notes are on the crystal's structure and ground state.", "r²SCAN can give a metal moments that are too large, or that the real one lacks, and can choose the wrong order.", "r²SCAN's large moments on V made several metals' volumes over 5% too large in our tests."], "values": {"is_altermagnet": false, "largest_spin_moment_within_a_sphere_μB": 1.5}, "structure": {"cell": {"a": 4.665, "c": 25.034}, "sites": [["V", "3a", 0, 0, 0], ["V", "6c", 0, 0, 0.1639], ["V", "6c", 0, 0, 0.349], ["V", "6c", 0, 0, 0.4541], ["Ni", "18h", 0.1646, 0.8354, 0.7446]], "relaxed_in": "r²SCAN", "starting_structure": "a calculated one from the Open Quantum Materials Database"}, "ground_state": {"method": "r²SCAN", "program": "dft", "energy_above_hull_meV_per_atom": 27, "magnetic_order": "antiferromagnetic"}, "notes_on_the_results": {"notes": ["It isn't an altermagnet, since an inversion takes one spin's atoms to the other's, which makes the two spins' bands the same at every k-point. None of the orders that were searched is one."]}}